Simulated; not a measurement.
{"formula": "LaRhIr2", "space_group": "R-3m", "property": "band gap", "method": {"name": "HSE06, without phonons or spin–orbit coupling", "program": "dft", "known_error": "In our tests HSE06 closed several narrow gaps, of up to 0.3 eV, and an optical one of 0.75 eV. A zero can also be false where the real crystal has a lower symmetry."}, "values": {"band_gap_eV": 0.0, "band_gap_with_spin_orbit_eV": null}, "structure": {"cell": {"a": 5.347, "c": 26.685}, "sites": [["La", "3a", 0, 0, 0], ["La", "6c", 0, 0, 0.1392], ["Rh", "3b", 0, 0, 0.5], ["Rh", "6c", 0, 0, 0.3322], ["Ir", "18h", 0.1657, 0.8343, 0.4136]], "relaxed_in": "r²SCAN", "starting_structure": "a guess, made by putting other elements into another crystal's structure, and relaxing or resizing it with learned potentials"}, "ground_state": {"method": "r²SCAN", "program": "dft", "energy_above_hull_meV_per_atom": 0, "band_gap_eV": 0.0, "band_gap_with_spin_orbit_eV": 0.0, "magnetic_order": "none"}, "notes_on_the_results": {"notes": ["HSE06 with spin–orbit coupling wasn't run, since so plain a metal would have no gap with it either."]}, "run_times": {"this_property": ["HSE06 single point with band energies (12 atoms, 64 k-points, bands at 8 k-points): 55 s on 16 vCPUs (AMD EPYC)."]}}